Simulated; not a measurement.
{"material": "amorphous Hf₈₅Mg₁₀La₅ oxide", "nominal_atomic_percent": {"Hf": 29.57, "La": 1.74, "Mg": 3.48, "O": 65.22}, "how_its_cells_were_made": "The learned potential PET-MAD-S 1.6 cooled 6 melts of about 100 atoms (starting temperature 4200 to 4500 K) at 93 to 98 K/ps, with its pressure corrected to DFT's, to 45% of their starting temperature, and then to 300 K in a few ps. VASP, in r²SCAN+rVV10 without spin, then relaxed each glass's atoms and volume at 0 K. Springs kept the hot anions from pairing. So fast a quench leaves more disorder than a real glass has, and the composition may really crystallise or unmix.", "cell": "Number 1 of 6. One cell's values scatter about the glass's.", "atoms_in_the_cell": {"Hf": 29, "La": 2, "Mg": 3, "O": 64}, "structure": {"method": "A learned potential's quench, last relaxed in r²SCAN+rVV10 by our DFT code.", "cubic_cell_side_angstrom": 10.575, "positions_angstrom": {"Hf": [[1.94, 3.38, 3.31], [4.29, 1.06, 2.17], [9.58, 3.44, 4.94], [6.01, 7.99, 5.78], [8.34, 7.84, 0.39], [1.21, 1.82, 6.96], [1.52, 1.98, 10.5], [3.54, 10.17, 7.96], [6.82, 4.39, 6.44], [1.51, 4.75, 8.66], [8.91, 2.02, 8.42], [3.75, 5.1, 0.92], [3.64, 6.87, 3.83], [0.62, 9.38, 9.37], [9.55, 9.8, 6.64], [3.71, 4.9, 6.43], [9.23, 4.83, 9.55], [1.58, 8.65, 1.68], [10.56, 5.65, 1.83], [6.85, 6.42, 3.06], [9.89, 0.78, 2.13], [6.53, 10.17, 7.99], [2.04, 10.36, 4.4], [7.46, 0.89, 4.75], [5.29, 3.77, 3.71], [8.82, 6.82, 7.12], [7.03, 0.21, 0.62], [9.54, 8.22, 3.85], [7.35, 3.41, 1.03]], "La": [[4.76, 2.43, 9.33], [4.65, 8.45, 0.34]], "Mg": [[4.61, 1.32, 5.52], [5.99, 5.79, 9.11], [1.71, 7.65, 6.43]], "O": [[7.91, 3.84, 8.12], [2.27, 1.06, 8.72], [6.61, 7.24, 1.19], [0.37, 9.82, 3.09], [9.87, 8.41, 8.21], [0.86, 2.21, 1.91], [5.59, 10.1, 1.79], [0.65, 7.24, 2.93], [8.12, 6.52, 9.28], [5.87, 4.33, 10.57], [7.76, 7.44, 4.63], [7.72, 8.71, 6.98], [0.29, 0.34, 0.26], [7.11, 4.25, 2.81], [2.29, 6.03, 7.38], [2.33, 9.02, 10.41], [5.17, 4.53, 7.8], [2.44, 8.42, 4.68], [7.3, 1.08, 9.28], [7.18, 9.13, 9.87], [5.39, 7.81, 3.76], [4.9, 3.29, 5.64], [3.1, 7.31, 1.84], [10.3, 0.41, 8.2], [9.9, 2.56, 6.71], [4.89, 5.59, 2.56], [8.7, 5.12, 0.9], [2.49, 3.46, 7.3], [3.25, 1.37, 0.51], [6.03, 10.12, 5.4], [4.26, 6.34, 10.03], [0.52, 0.18, 5.7], [1.95, 4.95, 1.92], [3.9, 3.27, 2.26], [8.74, 9.89, 4.64], [8.14, 1.58, 1.64], [3.05, 1.54, 3.85], [2.91, 10.01, 2.47], [10.24, 7.86, 5.75], [0.47, 5.29, 10.4], [8.58, 9.67, 1.54], [8.82, 6.99, 2.4], [8.74, 5.13, 5.8], [10.28, 5.55, 7.94], [2.95, 0.48, 6.17], [1.9, 9.01, 7.79], [9.29, 1.7, 3.86], [5.14, 1.04, 7.42], [7.56, 2.85, 5.33], [0.41, 2.95, 8.89], [4.18, 6.85, 5.85], [5.03, 8.81, 7.49], [8.04, 0.69, 6.84], [2.77, 3.82, 10.09], [5.76, 1.68, 3.7], [3.13, 4.86, 4.41], [5.83, 1.93, 0.86], [1.09, 2.88, 5.07], [10.47, 4.37, 3.33], [6.8, 6.4, 7.1], [4.9, 10.4, 9.52], [10.49, 8.1, 0.37], [8.88, 2.94, 10.26], [6.05, 5.37, 4.79]]}}, "density": {"method": "The volume that VASP's r²SCAN+rVV10 gave after the learned potential's quench.", "known_error": "It was 4% from the measured density (root mean square) in 45 oxide glasses and dense films.", "g_per_cm3": 9.2}, "thermal_conductivity": {"method": "Calculated by the harmonic theory of Allen and Feldman, in r²SCAN+rVV10 without spin, by our plane-wave PAW DFT code. That relaxed the cell's atoms again at its volume, to 0.003 eV/Å, and found its force constants by perturbation theory, at 500 eV and Γ. They were interpolated to 4×4×4 wavevectors, with the long-ranged forces of the Born charges. A mode's diffusivity sums its couplings to the others by the heat flux, and we gave that sum's delta function a Gaussian's standard deviation of 1.2 meV, which is four spacings of the lower half of the modes. The modes have Bose–Einstein statistics, and the structure is frozen at every temperature. Anharmonicity, the long free paths of sound waves, any electrons' heat and a film's interfaces are left out.", "known_error": "It usually reads low, and it failed its check on films. For about 55 bulk oxide glasses at room temperature, it gave a median 0.8 of the measured value, and 0.65 to 1.1 for eight in ten. About a quarter of those were measured as diffusivities, which we multiplied by our own heat capacities. For 19 oxide and nitride films the median was 0.8 too, but that range was 0.5 to 1.6, and it predicted the changes between one laboratory's films no better than assuming none. In–Zn and In–Ga–Zn oxides read 0.45 to 0.75, and no oxide of Hf or Zr could be checked. Other temperatures are nearly unchecked, and the cold values can be much lower still, as Si₃N₄'s was at 100 K.", "at_300_k_w_per_m_k": 0.917, "along_x_y_and_z_at_300_k_w_per_m_k": [0.886, 0.894, 0.97], "by_temperature_w_per_m_k": {"100 K": 0.438, "150 K": 0.613, "200 K": 0.748, "250 K": 0.846, "300 K": 0.917, "400 K": 1.0, "500 K": 1.05, "600 K": 1.08}}, "dielectric_response": {"method": "Perturbation theory in r²SCAN+rVV10 by our DFT code, on a shifted 2×2×2 mesh, with the ions' part from the harmonic modes at Γ. One soft mode can dominate that part in a cell.", "known_error": "These weren't themselves checked against measurements. In 356 oxide cells both constants were a median 2% above those of a method in VASP, whose static constant erred by about 25% against measured oxides. That one was 1.6 to 1.8 times too high for five of nine films with much La or Zr, and only 0.4 to 0.6 of the four highest measured constants, those of Nb₂O₅, SrTa₂O₆, LaLuO₃ and a bismuth borate.", "electronic_dielectric_constant": 4.39, "static_dielectric_constant": 19.1, "mean_born_charges_e": {"Hf": 4.95, "La": 4.22, "Mg": 2.26, "O": -2.48}}, "run_times": ["r²SCAN+rVV10 relaxation, perturbation theory with a field and Allen–Feldman sums in our DFT code (98 atoms): 837 s on 16 vCPUs (AMD EPYC)."]}